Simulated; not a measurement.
{"material": "amorphous Fe₆₉B₃₁", "nominal_atomic_percent": {"B": 31.0, "Fe": 69.0}, "how_its_cells_were_made": "The learned potential PET-OMat-S 1.0 cooled 4 melts of about 100 atoms (starting temperature 2500 to 2600 K) at 69 to 72 K/ps, with its pressure corrected to DFT's, to 45% of their starting temperature, and then to 300 K in a few ps. VASP, in r²SCAN at one k-point, with collinear spin from a ferromagnetic start, then relaxed each glass's atoms and volume at 0 K. So fast a quench leaves more disorder than a real glass has, and the composition may really crystallise or unmix.", "cell": "Number 2 of 4. One cell's values scatter about the glass's.", "atoms_in_the_cell": {"B": 32, "Fe": 71}, "structure": {"method": "A learned potential's quench, relaxed in r²SCAN by VASP.", "cubic_cell_side_angstrom": 10.018, "positions_angstrom": {"B": [[7.95, 4.18, 2.32], [3.49, 1.89, 5.35], [9.11, 7.46, 2.75], [0.98, 4.96, 6.66], [6.8, 8.1, 8.13], [3.37, 7.19, 2.96], [1.25, 9.29, 5.8], [4.76, 8.51, 0.45], [9.68, 1.03, 0.61], [0.36, 7.46, 0.09], [3.58, 7.84, 6.91], [0.51, 2.93, 4.09], [5.97, 6.55, 5.85], [6.08, 3.09, 6.85], [2.02, 6.61, 4.08], [4.36, 8.56, 3.66], [5.2, 5.23, 5.07], [2.58, 4.87, 7.18], [4.08, 9.44, 7.64], [7.72, 8.91, 9.33], [6.54, 4.65, 3.75], [5.65, 9.36, 4.51], [7.74, 0.11, 2.2], [2.28, 3.3, 0.03], [7.42, 7.24, 2.17], [1.86, 3.51, 1.66], [7.51, 3.52, 7.74], [7.03, 9.78, 5.51], [2.13, 0.35, 2.73], [9.74, 2.06, 5.41], [7.43, 5.55, 9.68], [9.43, 1.52, 3.81]], "Fe": [[6.07, 3.0, 2.53], [7.62, 0.66, 0.24], [4.4, 5.83, 7.07], [6.47, 5.4, 1.63], [5.37, 0.98, 6.26], [9.1, 4.71, 8.75], [2.51, 7.47, 0.15], [5.58, 8.45, 6.57], [2.82, 1.17, 7.29], [7.71, 7.7, 5.96], [7.12, 4.7, 5.91], [3.92, 2.38, 9.16], [2.34, 5.3, 2.56], [0.02, 3.21, 0.4], [0.01, 7.64, 4.59], [9.37, 3.61, 6.64], [4.03, 3.31, 6.99], [0.64, 5.09, 4.59], [4.54, 5.02, 3.18], [3.26, 5.08, 9.11], [1.56, 1.02, 4.64], [7.67, 1.89, 6.17], [1.19, 5.3, 0.42], [6.78, 6.16, 7.75], [8.73, 7.16, 8.79], [7.76, 8.67, 3.7], [4.19, 3.8, 1.11], [5.4, 1.17, 1.06], [6.03, 6.93, 3.74], [3.45, 9.95, 9.61], [1.68, 3.04, 5.9], [6.85, 1.03, 3.82], [9.7, 9.56, 9.1], [3.99, 7.04, 4.99], [8.4, 2.06, 2.05], [4.53, 7.48, 8.72], [8.26, 3.32, 4.2], [7.78, 9.9, 7.5], [0.8, 1.79, 2.21], [0.36, 0.97, 7.1], [1.02, 7.29, 2.17], [1.33, 3.5, 8.25], [8.32, 5.88, 3.8], [3.49, 9.52, 5.61], [5.34, 3.09, 4.84], [1.21, 6.39, 8.3], [3.02, 4.83, 5.13], [1.4, 1.35, 9.39], [2.0, 8.9, 7.98], [2.13, 8.69, 3.89], [9.15, 9.99, 5.27], [8.73, 8.54, 1.08], [4.38, 6.47, 1.13], [3.05, 1.6, 1.36], [8.88, 2.08, 8.64], [1.83, 7.05, 6.11], [0.03, 4.24, 2.54], [4.2, 0.76, 3.58], [5.95, 8.94, 2.13], [5.57, 4.63, 9.12], [5.71, 9.72, 8.94], [6.26, 2.01, 8.57], [9.87, 8.38, 6.99], [1.27, 9.52, 0.92], [8.87, 5.92, 1.14], [2.86, 2.95, 3.48], [9.91, 9.66, 2.95], [3.45, 9.01, 1.86], [9.27, 6.03, 6.49], [6.58, 7.38, 0.18], [7.35, 3.45, 0.29]]}}, "density": {"method": "The volume that VASP's r²SCAN gave after the learned potential's quench.", "known_error": "Against 31 measured amorphous metals it was 3% high on average, and its root-mean-square error in a change was 9%.", "g_per_cm3": 7.12}}